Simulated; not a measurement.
{"material": "amorphous Si₈₀P₂₀ oxide", "nominal_atomic_percent": {"O": 67.74, "P": 6.45, "Si": 25.81}, "how_its_cells_were_made": "The learned potential PET-MAD-S 1.6 cooled 6 melts of about 98 atoms (starting temperature 4300 to 4500 K) at 96 to 99 K/ps, with its pressure corrected to DFT's, to 45% of their starting temperature, and then to 300 K in a few ps. VASP, in r²SCAN+rVV10 without spin, then relaxed each glass's atoms and volume at 0 K. Springs kept the hot anions from pairing. So fast a quench leaves more disorder than a real glass has, and the composition may really crystallise or unmix.", "cell": "Number 6 of 6. One cell's values scatter about the glass's.", "atoms_in_the_cell": {"O": 67, "P": 6, "Si": 26}, "structure": {"method": "A learned potential's quench, last relaxed in r²SCAN+rVV10 by our DFT code.", "cubic_cell_side_angstrom": 11.199, "positions_angstrom": {"O": [[9.25, 8.12, 10.1], [3.33, 9.03, 0.43], [5.77, 9.31, 7.38], [10.06, 7.72, 1.29], [9.75, 8.7, 7.44], [9.41, 0.09, 7.2], [10.78, 9.95, 5.36], [1.88, 8.26, 8.37], [8.35, 5.13, 1.6], [8.87, 1.88, 8.8], [7.49, 4.21, 3.96], [0.0, 1.09, 2.07], [3.28, 10.31, 7.5], [2.1, 3.26, 0.33], [4.64, 2.07, 9.41], [10.1, 3.31, 1.04], [5.71, 8.69, 1.68], [3.07, 4.06, 4.93], [0.05, 8.97, 2.95], [4.59, 2.1, 4.18], [8.23, 3.83, 10.4], [7.44, 7.29, 7.85], [7.04, 1.75, 4.88], [3.41, 8.6, 2.96], [4.78, 4.58, 8.5], [0.21, 6.16, 8.31], [6.98, 0.5, 7.87], [4.41, 11.2, 10.9], [6.19, 6.23, 11.0], [1.51, 10.86, 3.78], [10.01, 5.64, 10.88], [0.61, 10.42, 7.74], [6.69, 8.87, 9.73], [4.21, 8.91, 5.43], [2.07, 10.49, 9.88], [8.69, 10.66, 9.49], [9.73, 7.19, 3.67], [8.77, 1.07, 1.07], [7.99, 9.61, 0.61], [3.58, 3.85, 2.37], [0.75, 6.52, 2.57], [8.13, 8.06, 5.5], [2.65, 6.03, 9.45], [9.22, 2.25, 3.37], [4.38, 2.18, 0.79], [6.47, 1.33, 11.03], [2.11, 2.04, 3.29], [9.77, 4.3, 8.34], [7.19, 6.72, 3.42], [9.52, 6.16, 6.73], [4.85, 7.21, 8.6], [0.19, 4.48, 6.38], [3.15, 5.91, 6.94], [0.6, 7.46, 10.5], [6.54, 11.13, 2.09], [6.89, 2.45, 2.25], [2.28, 0.14, 1.27], [5.8, 5.08, 2.05], [5.37, 4.97, 6.02], [7.92, 9.17, 3.16], [5.25, 2.52, 6.72], [4.31, 4.56, 0.14], [3.7, 6.54, 4.5], [4.12, 6.7, 1.25], [7.22, 3.86, 7.86], [1.72, 8.45, 4.93], [5.08, 0.1, 5.77]], "P": [[3.43, 3.47, 0.88], [4.94, 1.44, 10.67], [8.36, 0.48, 8.31], [10.86, 7.49, 2.62], [10.6, 5.2, 7.36], [5.21, 5.71, 0.75]], "Si": [[8.45, 3.48, 8.83], [10.46, 10.07, 6.94], [4.16, 8.29, 1.59], [10.28, 7.22, 10.96], [3.32, 2.99, 3.76], [7.02, 9.6, 1.89], [7.25, 5.26, 2.76], [1.99, 9.88, 8.38], [2.94, 10.54, 0.04], [8.72, 7.56, 6.92], [9.17, 4.46, 0.38], [6.15, 8.13, 8.4], [4.58, 10.0, 6.56], [8.24, 7.81, 3.94], [9.87, 1.95, 1.9], [3.83, 5.35, 5.58], [1.49, 0.74, 2.57], [5.69, 3.95, 7.31], [7.67, 2.62, 3.69], [8.14, 9.3, 10.25], [3.24, 8.08, 4.48], [0.74, 9.57, 4.3], [7.18, 1.18, 1.3], [5.5, 1.6, 5.44], [3.88, 5.93, 8.4], [1.35, 6.96, 9.16]]}}, "density": {"method": "The volume that VASP's r²SCAN+rVV10 gave after the learned potential's quench.", "known_error": "It was 4% from the measured density (root mean square) in 45 oxide glasses and dense films.", "g_per_cm3": 2.35}, "thermal_conductivity": {"method": "Calculated by the harmonic theory of Allen and Feldman, in r²SCAN+rVV10 without spin, by our plane-wave PAW DFT code. That relaxed the cell's atoms again at its volume, to 0.003 eV/Å, and found its force constants by perturbation theory, at 500 eV and Γ. They were interpolated to 4×4×4 wavevectors, with the long-ranged forces of the Born charges. A mode's diffusivity sums its couplings to the others by the heat flux, and we gave that sum's delta function a Gaussian's standard deviation of 1.5 meV, which is four spacings of the lower half of the modes. The modes have Bose–Einstein statistics, and the structure is frozen at every temperature. Anharmonicity, the long free paths of sound waves, any electrons' heat and a film's interfaces are left out.", "known_error": "It usually reads low, and it failed its check on films. For about 55 bulk oxide glasses at room temperature, it gave a median 0.8 of the measured value, and 0.65 to 1.1 for eight in ten. About a quarter of those were measured as diffusivities, which we multiplied by our own heat capacities. For 19 oxide and nitride films the median was 0.8 too, but that range was 0.5 to 1.6, and it predicted the changes between one laboratory's films no better than assuming none. In–Zn and In–Ga–Zn oxides read 0.45 to 0.75, and no oxide of Hf or Zr could be checked. Other temperatures are nearly unchecked, and the cold values can be much lower still, as Si₃N₄'s was at 100 K.", "at_300_k_w_per_m_k": 0.923, "along_x_y_and_z_at_300_k_w_per_m_k": [0.884, 1.04, 0.844], "by_temperature_w_per_m_k": {"100 K": 0.457, "150 K": 0.637, "200 K": 0.763, "250 K": 0.854, "300 K": 0.923, "400 K": 1.02, "500 K": 1.08, "600 K": 1.11}}, "dielectric_response": {"method": "Perturbation theory in r²SCAN+rVV10 by our DFT code, on a shifted 2×2×2 mesh, with the ions' part from the harmonic modes at Γ. One soft mode can dominate that part in a cell.", "known_error": "These weren't themselves checked against measurements. In 356 oxide cells both constants were a median 2% above those of a method in VASP, whose static constant erred by about 25% against measured oxides. That one was 1.6 to 1.8 times too high for five of nine films with much La or Zr, and only 0.4 to 0.6 of the four highest measured constants, those of Nb₂O₅, SrTa₂O₆, LaLuO₃ and a bismuth borate.", "electronic_dielectric_constant": 2.22, "static_dielectric_constant": 4.06, "mean_born_charges_e": {"O": -1.58, "P": 3.38, "Si": 3.3}}, "run_times": ["r²SCAN+rVV10 relaxation, perturbation theory with a field and Allen–Feldman sums in our DFT code (99 atoms): 409 s on 16 vCPUs (AMD EPYC)."]}